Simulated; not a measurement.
{"formula": "HgI2", "space_group": "Cmc2_1", "property": "refractive index and optical absorption", "method": {"name": "r²SCAN+rVV10 by independent particles, moved to HSE06's gap, without excitons, local fields, phonons or spin–orbit coupling", "program": "dft", "known_error": "In our tests on three crystals of molecules or rare-gas atoms the refractive index was 6 to 9% too high, partly because their relaxed cells are denser than the measured ones."}, "notes": ["If p, d or f levels of Hg and I form a band edge, spin–orbit coupling mixes them, which can brighten a weak or forbidden transition, though not one that parity forbids, and can shrink the spread between polarisations.", "The onsets rest on HSE06's gap, which is too narrow in such crystals, and leave out excitons, which lower a real edge and so take back much of that error, or reverse it. In our two tests, that gap lay 0.3 and 0.4 eV above the measured edge of absorption.", "Coordinates of k are in the reciprocal axes of the conventional cell.", "The remaining notes are on the crystal's structure and ground state.", "In a crystal of molecules, the gap in r²SCAN+rVV10 was typically 35 to 45% narrower than by G₀W₀ in our tests.", "With spin–orbit coupling a gap in r²SCAN+rVV10 is usually too narrow, so it needn't be nearer the real one than the gap without."], "caution": "Some of these results are doubtful; see the notes after them.", "values": {"refractive_index_at_long_wavelengths": 2.3, "electronic_permittivity": 5.29, "refractive_index_at_589_nm": 2.45, "refractive_index_at_589_nm_by_polarisation": {"along a": 2.16, "along b": 2.57, "along c": 2.61}, "birefringence_at_long_wavelengths": 0.347, "birefringence_at_589_nm": 0.445, "abbe_number": 10, "onset_of_direct_absorption_at_1_per_μm_eV": 3.03, "onset_above_band_gap_eV": 0.32, "onset_of_direct_absorption_at_10_per_μm_eV": 3.38, "direct_absorption_at_589_nm_per_μm": 0, "efficiency_of_an_ideal_solar_cell_0.5_μm_thick_by_direct_absorption_percent": 3.9}, "measured": ["Measured on HgI2 (P42/nmc): refractive index 2.7 (at 589 nm, higher of two listed values).", "Measured on HgI2 (red tetragonal, P42/nmc): refractive index 2.748 (at 589 nm, in the basal plane).", "Measured on HgI2 (P42/nmc): refractive index 2.455 (at 589 nm, along c, red form).", "Measured on HgI2 (P42/nmc): refractive index 2.5 (at 589 nm).", "Measured on HgI2 (red tetragonal, P42/nmc): refractive index 2.455 (along c).", "Measured on HgI2 (red, P42/nmc): refractive index 2.71 (single crystal, at 589 nm, in the basal plane, 298 K).", "Measured on HgI2 (P42/nmc): refractive index 2.455 (single crystal, at 589 nm, along c, 298 K).", "Measured on HgI2 (tetragonal, P42/nmc): size of the birefringence 0.293 (at 589 nm)."], "structure": {"cell": {"a": 4.594, "b": 7.441, "c": 13.777}, "sites": [["Hg", "4a", 0, 0.1531, 0], ["I", "4a", 0, 0.1049, 0.3664], ["I", "4a", 0, 0.4118, 0.1335]], "relaxed_in": "r²SCAN+rVV10", "starting_structure": "a measured one from the Crystallography Open Database"}, "ground_state": {"method": "r²SCAN+rVV10", "program": "dft", "energy_above_hull_meV_per_atom": 0, "magnetic_order": "none"}, "notes_on_the_results": {"notes": ["Every transition is moved up by 0.66 eV, which makes the least direct gap 2.96 eV, as in HSE06. The band gap in HSE06 is 2.71 eV, and without phonons nothing is absorbed between the two.", "The transition across r²SCAN+rVV10's least direct gap, at a point near k = (0, 0.88, 0), is weak: its Kane energy 2|p|²/m is 0.14 eV, as a mean over polarisations (0.00 along a, 0.24 along b and 0.18 along c). The first transition at that point whose mean Kane energy is 1 eV or more lies 0.34 eV higher.", "Some polarisation reaches 1 per μm at 3.01 eV, and at 3.27 eV all of them do, a spread of 0.26 eV. By axis, it is first reached at 3.23 eV along a, 3.27 eV along b and 3.01 eV along c.", "Up to 10 eV, the mean ε₂, smoothed by 0.1 eV, has peaks of 6.3 at 4.0 eV, 11 at 5.9 eV and 6.8 at 6.9 eV.", "Sunlight (AM1.5G) offers 3.9 mA/cm² above the band gap of 2.71 eV, of which a film 500 nm thick on a mirror, with no reflection at its front, absorbs 1.8 by direct transitions. With only the radiative loss of a perfect absorber with that gap, a film's efficiency would be 3.9%.", "Spin–orbit coupling, which is left out, narrows the least direct gap by 0.29 eV, and may move the onsets by as much. The Abbe number would be lower, with the edge so near to blue light."]}, "run_times": {"this_property": ["HSE06 single point with band energies (6 atoms, 42 k-points, bands at 8 k-points): 27 s on 16 vCPUs (Intel Xeon).", "r²SCAN+rVV10 single point with independent-particle optics (6 atoms, 64 k-points, 16-point k-mesh for the optics, 94 bands, k·p interpolation between the k-points): 47 s on 4 vCPUs (Intel Xeon).", "r²SCAN+rVV10 single point with independent-particle optics (6 atoms, 64 k-points, 1 k-point for the optics, 14 empty bands): 28 s on 4 vCPUs (Intel Xeon).", "Together these used 12 vCPU-minutes."]}}